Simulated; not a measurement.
{"formula": "Fe2CoIr9", "space_group": "P4/mmm", "property": "orbital make-up of the electronic states", "method": {"name": "r²SCAN, with Löwdin's projections of the states", "program": "our DFT code", "known_error": "In our tests on 61 crystals, our DFT code and VASP agreed within 0.05 eV on a centre and 1 point on a share nine times in ten, but another choice of orbitals often changes a share by 10 to 60% of itself, and typically moves a centre by 0.1 eV, or by 0.3 for an early metal's d and 0.7 for a metal's p."}, "notes": ["Our DFT code projects the states on free atoms' orbitals, made orthogonal by Löwdin's method, and our own script averages over energy, so counts and shares are approximate.", "A shell's centre is the mean energy of the middle 80% of its filled states, over all its element's atoms, and its marks are the means around their 10% and 90% points. Its count includes its share of the bonds, so a formally empty shell has one too.", "Energies are from the Fermi level, and states are counted down to −12 eV. A shell may have gaps between its marks, so its centre is a mean and needn't be a level. Weight in a distant band can pull a mark far out, and the centre too.", "Densities of states are of both spins, and are converged to about 5%, except beside narrow peaks and in dips. Those at the Fermi level are averaged over about 0.1 eV, so beside a steep edge they take in its tail.", "The rest of the states lies in shells that aren't named, such as most elements' outer s, or in no orbital, as between the atoms. Most metals' empty p shells aren't projected on, so their neighbours' counts and shares take in part of that weight.", "These states are calculated without spin–orbit coupling, which would split Ir 5d.", "The remaining notes are on the crystal's structure and ground state.", "r²SCAN puts the magnetic metals Cr, Fe and Co too low in energy beside many of their compounds, so one that has been made can seem unstable, most of all where that element is among its competing phases.", "r²SCAN can give a metal moments that are too large, or that the real one lacks, and can choose the wrong order."], "structure": {"cell": {"a": 3.809, "c": 11.338}, "sites": [["Fe", "2g", 0, 0, 0.3333], ["Co", "1a", 0, 0, 0], ["Ir", "1c", 0.5, 0.5, 0], ["Ir", "2e", 0, 0.5, 0.5], ["Ir", "2h", 0.5, 0.5, 0.3327], ["Ir", "4i", 0, 0.5, 0.1655]], "relaxed_in": "r²SCAN", "starting_structure": "a calculated one from the Alexandria database"}, "values": {"filled_shells": {"Fe 3d": {"electrons_per_atom": 6.5, "centre_eV": -3.6, "lower_mark_eV": -5.9, "upper_mark_eV": -1.0}, "Co 3d": {"electrons_per_atom": 7.6, "centre_eV": -2.91, "lower_mark_eV": -5.4, "upper_mark_eV": -0.8}, "Ir 5d": {"electrons_per_atom": 7.9, "centre_eV": -3.55, "lower_mark_eV": -6.4, "upper_mark_eV": -0.7}}, "states_at_the_fermi_level_per_eV_per_atom": 0.8, "mean_states_per_eV_per_atom_in_ranges_from_the_fermi_level": {"−1.5 to 0 eV": 1.14, "−0.3 to 0 eV": 0.99, "0 to 0.3 eV": 0.77, "0 to 1.5 eV": 0.94}, "shares_at_the_fermi_level_percent": {"Ir 5d": 74, "Fe 3d": 10, "Co 3d": 7, "the rest": 10}, "states_at_the_fermi_level_per_eV_per_atom_of_its_element": {"Fe 3d": 0.48, "Co 3d": 0.63, "Ir 5d": 0.79}}, "ground_state": {"method": "r²SCAN", "program": "our DFT code", "energy_above_hull_meV_per_atom": 43, "magnetic_order": "antiferromagnetic"}, "notes_on_the_results": {"notes": ["Within 1.5 eV of the Fermi level the density of states, per eV and atom and averaged over about 0.1 eV, is highest (1.38) at +1.45 eV. Within 1.5 eV of the Fermi level it is lowest (0.70) at +0.85 eV."]}, "run_times": {"this_property": ["Our DFT code, r²SCAN single point with density of states (24 atoms, 147 k-points, 864-point k-mesh for the density of states, spin-polarised): 76 s on 16 vCPUs (AMD EPYC)."]}}